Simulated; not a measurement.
{"formula": "Cu2HfTe2Se", "space_group": "C2/m", "property": "point defect", "of": {"defect": "Te vacancy", "site": ["Te", "4i", 0.419, 0, 0.6294]}, "method": {"name": "HSE06 supercell at one k-point, with the atoms held where r²SCAN left them after a search in PBEsol, and corrected for its size", "program": "VASP 6.6.1, with our DFT code for the band gap and the permittivities, our DFT code for the step to the valence-band top, and pydefect 0.10.1 for the correction", "known_error": "Seven anion vacancies' levels were 0.5 eV from measured ones on average. Any check of this hybrid's levels against measurement, here or in the notes, used r²SCAN's step from the supercell's highest filled level to the valence-band top. None was repeated with the hybrid's own step, which is used here. That step is calculated in our DFT code, and is taken to be the same in VASP."}, "notes": ["Only the nearest neighbours are listed, so longer bonds may be left out.", "The remaining notes are on the crystal's structure and ground state.", "r²SCAN puts Cu's and Ag's filled d levels too high, so such a compound's gap is typically 0.6 to 1.1 eV too narrow, and can close."], "caution": "Some of these results are doubtful; see the notes after them.", "values": {"host_band_gap_eV": 0.89, "stable_charges": [2, 0], "transition_levels": [{"charges": "+2/0", "above_valence_band_eV": 0.09, "below_conduction_band_eV": 0.8}]}, "structure": {"cell": {"a": 19.885, "b": 4.021, "c": 7.238, "beta": 98.39}, "sites": [["Cu", "4i", 0.0451, 0, 0.1569], ["Cu", "4i", 0.287, 0, 0.5761], ["Hf", "4i", 0.3579, 0, 0.9488], ["Te", "4i", 0.2498, 0, 0.2166], ["Te", "4i", 0.419, 0, 0.6294], ["Se", "4i", 0.083, 0, 0.854]], "relaxed_in": "r²SCAN", "starting_structure": "a calculated one from the Open Quantum Materials Database"}, "ground_state": {"method": "r²SCAN", "program": "our DFT code", "energy_above_hull_meV_per_atom": 14, "magnetic_order": "none"}, "notes_on_the_results": {"notes": ["Charges from +2 to −2 were calculated, in a supercell of 48 atoms whose images lie 10.8 Å apart. There, at one mean-value k-point, away from Γ, VASP relaxed 13 defect structures with PBEsol, and then, with r²SCAN, the best at each charge that the defect held. A relaxation stops, often at its first step in the second functional, once it is predicted to gain under 4 meV more in the first or 8 meV in the second, and that gain is counted. One that runs out of steps may have up to 50 meV left. The size correction (after Kumagai and Oba) uses a static permittivity of 11 to 20 by axis. Of two sites it is on the one that is lowest at a charge of +2, by 0.72 eV in PBEsol. Its other charges were started only there, and on another site its levels may differ.", "VASP then ran HSE06 on five of the defect's structures and on the perfect cell, with the atoms held. Those are the states that were stable in r²SCAN or might become so, and the hybrid hasn't tested any other charge. The valence-band top is the perfect cell's highest level, moved by HSE06's own step from its k-point to the true top, and the gap of 0.9 eV is HSE06's by our DFT code. These values leave out spin–orbit coupling, which narrows the ground state's gap by 0.09 eV. The step from the perfect cell's highest filled level to the valence-band top is 0.38 eV, by two HSE06 runs in our DFT code on r²SCAN's structures: the perfect supercell at its one k-point, and the crystal's own cell on a k-mesh. Having only one k-point shifts that level, usually downwards through the exact exchange, and counting the step from it cancels that error.", "As the Fermi level rises through the gap, the defect's charge goes from +2 to 0. (+2/0) lies 0.09 eV above the valence-band top and 0.80 eV below the conduction-band bottom. It takes more than one electron at once (negative U), and there the charge +1 lies 0.13 eV higher.", "Counting from the valence-band top, the study from r²SCAN's energies, in the same gap, has (+2/0) at 0.15 eV.", "At a charge of +2, its 3 nearest Cu (at first 2.58 Å away) move about 0.5 Å outwards, and its nearest Hf (at first 2.76 Å away) moves about 0.45 Å outwards. At a charge of 0, one Cu atom nearby moves 1.2 Å towards the site, and then has 2 Cu at 2.49 to 2.70 Å, 1 Se at 2.62 Å, 2 Hf at 2.63 to 3.18 Å and 1 Te at 2.68 Å, while one other Cu atom moves 1.2 Å towards the site.", "That near the valence-band top, and at so high a charge, (+2/0) may not lie in the gap at all, given the error of the correction for the cell's size.", "Separate calculations, on this crystal or similar ones, suggest that, at a charge of −2, the vacancy may have a lower structure than this search found, in which an atom of another element has left its own site for the empty one. So the values that this is estimated to change most aren't given, and others may be off by some tenths of an eV. The other values and notes are for the structures that were found, which may persist behind a barrier that wasn't calculated."]}, "run_times": {"this_property": ["Our DFT code, r²SCAN single point (12 atoms, 36 k-points): 14 s on 4 vCPUs (AMD EPYC).", "Our DFT code, HSE06 single point with band energies (12 atoms, 64 k-points, bands at 4 k-points): 6.8 min on 16 vCPUs (AMD EPYC).", "Our DFT code, HSE06 single point (12 atoms, 64 k-points): 3.2 min on 16 vCPUs (AMD EPYC).", "Our DFT code, r²SCAN single point with band energies (12 atoms, 80 k-points, bands at 4 k-points): 19 s on 4 vCPUs (AMD EPYC).", "Our DFT code, r²SCAN DFPT Γ-point phonons, permittivity and Born charges with their ground state (12 atoms, 135 k-points, 375-point k-mesh for the density and further k-points of its own for the field's response): 5.8 min on 16 vCPUs (AMD EPYC).", "pydefect, finite-size charge corrections, 24 runs: 2 to 3 s each on 4 vCPUs, summing to 56 s.", "Our DFT code, HSE06 single point of the perfect supercell for the step to the valence-band top (48 atoms, 1 k-point): 86 s on 16 vCPUs (Intel Xeon).", "Our DFT code, HSE06 single point with band edges for the step to the valence-band top (12 atoms, 84 k-points): 2.1 min on 16 vCPUs (Intel Xeon).", "Its runs, timed or not, include those on the perfect crystal, and the semilocal search for the defect's structures."]}}